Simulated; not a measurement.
{"fragment": "cyclo[CH(SiH)CHCHCHCH]", "formula": "SiC5H6", "face": "TiSi(210)", "about": "Part of a network of reactions for the thermal atomic layer deposition of TiSi on itself. The slab was cut from the crystal at rev-vdW-DF2's lattice (a = 6.520, b = 3.632, c = 4.994 Å), and is 8.2 Å thick, with its lowest 56% of atoms held and Si outermost. In rev-vdW-DF2 it had the lowest surface energy of 38 endings of 9 low-index faces that aren't polar, each in its smallest cell, at chemical potentials midway between those of the film's equilibria with its two neighbouring solids. In rev-vdW-DF2's tests of this slab with Cl, CO and an adatom, a finer k-mesh than the energies' moved an energy of adsorption by up to 0.005 eV (0.3%), a wider cell (where the site was the same) by 0.006 eV (0.4%), and more held layers by 0.03 eV (1.6%), where the percentages are of those energies' mean size.", "method": "Plane-wave PAW DFT. rev-vdW-DF2 made the structures and vibrations, from starts that learned potentials proposed, and r²SCAN+rVV10, optB88-vdW and RPBE are single points on those structures. optB88-vdW is close kin to rev-vdW-DF2, so their agreement shows little, and RPBE has no dispersion, so it binds large fragments too weakly. A star marks what is adsorbed. Each fragment is alone in its cell on a clean face, where a film that grows is crowded and rough. Energies are electronic, with no zero-point energy unless they say so. The slab is Ti32Si32, with its lowest 36 atoms held, in a cell of 0.97 nm² by 25 Å, with a dipole correction. Its k-mesh is 2×2 shifted for structures and 3×3 shifted for energies, which are extrapolated from a Gaussian smearing of 0.2 eV. Each energy had a search for lower electronic states. rev-vdW-DF2's also tested for a magnet, and the other methods have spin only where it found one. Free molecules and solids were relaxed in rev-vdW-DF2 too, in cells and meshes of their own, and each method has one cutoff for them and the slab. Atoms count as bonded within 1.22 times the sum of their covalent radii plus 0.1 Å, and hollows of different stacking aren't told apart. Wavenumbers are with the slab held still, so by the reduced mass the stretch of a bond to one of its atoms is too low, by up to about half where that atom is much the lighter.", "search": "The learned potential PET-MAD relaxed 112 starts, which were made by docking it at random sites. It then tried 96 changes to the lowest. Another learned potential relaxed 144 more starts. DFT relaxed 5 of the proposed structures.", "known_errors": ["Against 9 binding energies of H, O and small molecules on Ru, Rh and Ir, derived from measurements, the mean absolute error was 0.33 eV (29% of the mean size) in rev-vdW-DF2, 0.49 (43%) in r²SCAN+rVV10, 0.33 (29%) in optB88-vdW and 0.29 (25%) in RPBE. In rev-vdW-DF2, all of them were too strong. RPBE's error is mostly that of NH₃ and two alkanes, which it binds too weakly or not at all. In rev-vdW-DF2, 7 differences between them of over 0.2 eV (0.61 on average) were 25% off, and 100% had the right sign. So rev-vdW-DF2 missed our pass mark (0.2 eV and 25%, with differences under 50% off and 85% right in sign). Trends between faces are barely tested. No measured case had a halogen, a precursor or a large ligand, or was on Mo or a compound.", "A random 75 early fragments were searched again, about three times as hard and from another seed. In rev-vdW-DF2 that found a state over 0.1 eV lower (3% of a mean formation energy) in 6 of them, by at most 0.8 eV. The larger ones among them had had about 50 to 65 starts on PET-MAD, where later ones have 112."], "first_starts_that_became_something_else_on_PET-MAD": {"[CH]1[CH][CH]2[SiH][CH]2[CH]1*": 22, "(Cp)* + SiH*": 4, "cyclo[CCHCH(SiH)CHCH]* + H*": 2, "cyclo[C(SiH)CHCHCHCH]* + H*": 1}, "formation_energy_eV": {"reaction": "SiH4(g) + 5 CH4(g) → cyclo[CH(SiH)CHCHCHCH]* + 9 H2(g)", "rev-vdW-DF2": 4.81, "r²SCAN+rVV10": 5.62, "optB88-vdW": 4.84, "RPBE": 6.62, "range": "1.81 eV, 33% of their mean size (0.81 eV without RPBE)", "signs": "agree"}, "in_rev-vdW-DF2": {"bonded": "Si to 1 Si and 2 Ti; H to 1 Ti", "bonds_to_the_slab_Å": {"Si1–Si(s)": [2.34], "Si1–Ti(s)": [2.49, 2.74], "H2–Ti(s)": [2.07]}, "own_bonds_Å": {"Si1–H2": 1.6, "Si1–C3": 1.98, "C3–C5": 1.49, "C5–C7": 1.38, "C7–C9": 1.45, "C3–C11": 1.48, "C9–C11": 1.36}, "bader_charge_e": -0.42, "bader_charges_e": {"Si1": 0.88, "C3": -0.54, "C5": -0.12, "C7": -0.12, "C9": -0.04, "C11": -0.05}, "work_function_eV": {"clean": 4.59, "with_it": 4.14}, "d_band_centre_of_the_bonded_atoms_when_clean_eV": 1.05, "largest_move_of_a_slab_atom_Å": 0.22, "wavenumbers_cm-1": "58 73 98 124 170 199 256 284 407 548 564 653 712 740 800 805 864 874 893 939 946 984 1015 1065 1091 1195 1264 1360 1425 1511 1582 2969 3073 3107 3125 3128", "poses_and_their_eV_above_it_on_the_structures_mesh": [["Si to 1 Si and 2 Ti; H to 1 Ti", 0.0], ["Si to 2 Si and 2 Ti; H to 1 Ti; C to 1 Ti", 0.05], ["Si to 1 Si and 2 Ti; H to 1 Ti; C to 1 Ti", 0.07], ["Si to 1 Si and 2 Ti; H to 1 Ti; C to 1 Ti", 0.38]], "structure_Å": "Si1 0.00 0.00 1.39; H2 1.31 0.87 1.68; C3 -1.19 0.36 2.93; H4 -0.75 -0.20 3.78; C5 -2.54 -0.11 2.50; H6 -2.82 -1.16 2.40; C7 -3.37 0.98 2.40; H8 -4.44 0.95 2.17; C9 -2.63 2.18 2.77; H10 -3.03 3.19 2.74; C11 -1.36 1.82 3.12; H12 -0.56 2.50 3.42; Ti(s) -0.31 -1.08 -0.82; Ti(s) 1.67 1.37 -0.30; Si(s) -1.02 1.42 -0.17"}, "run_times": ["a search for a fragment's poses with the learned potential PET-MAD (76 atoms): 519 s on 16 vCPUs (AMD EPYC).", "relaxations with a learned potential, and not DFT (76 atoms): 21 s on one shared H100.", "rev-vdW-DF2 relaxation of a slab, 6 runs (64 to 76 atoms): 52 to 138 s each on 16 vCPUs (AMD EPYC, Intel Xeon).", "rev-vdW-DF2 single point on a slab, with a search for lower electronic states, 4 runs (64 to 76 atoms): 60 to 944 s each on 16 vCPUs (AMD EPYC, Intel Xeon).", "r²SCAN+rVV10 single point on a slab, with a search for lower electronic states, 2 runs (64 to 76 atoms): 331 to 346 s each on 16 vCPUs (Intel Xeon).", "optB88-vdW single point on a slab, with a search for lower electronic states, 2 runs (64 to 76 atoms): 42 to 72 s each on 16 vCPUs (AMD EPYC, Intel Xeon).", "RPBE single point on a slab, with a search for lower electronic states, 2 runs (64 to 76 atoms): 32 to 58 s each on 16 vCPUs (Intel Xeon).", "rev-vdW-DF2 force constants of an adsorbate by finite differences in the DFT code, 2 runs (76 atoms): 444 to 627 s each on 16 vCPUs (AMD EPYC, Intel Xeon)."]}